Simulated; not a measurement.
{"formula": "MgPd4Sn", "space_group": "C2/m", "property": "relaxed structure and formation energy", "method": {"name": "r²SCAN", "program": "dft", "known_error": "On alloys and other crystals with few anions or none in our tests, it missed measured formation enthalpies by 0.05 eV per atom and volumes by 1.5% on average. Its competing phases and elements may have used any of our builds. Put on one zero, their energies agreed within 0.13 meV per atom in nine of ten, but about one magnetic run in fifty ended in another state."}, "notes": ["A learned potential took the relaxation's first steps, and DFT finished it. No distortion of lower symmetry was looked for, except any that an order of spins or orbitals brings, so the crystal may be unstable against one.", "The values with spin–orbit coupling rest on a further run, with no atom moved. All the others leave it out.", "The hull is built from a list of measured and predicted phases of these elements, in the same method. Most of those were relaxed by a learned potential and then loosely by DFT, which in a few left the potential's cell as it was.", "In our tests the cohesive energies of 22 transition metals missed by 0.4 eV per atom on average, and a compound carries its elements' errors in proportion.", "The states at the Fermi level are averaged over about 0.1 eV.", "A label such as Pd1 counts that element's sites, in the structure's order.", "The formation energy is relative to hcp Mg, fcc Pd (ferromagnetic in r²SCAN, unlike the real metal; the moments lower that metal by about 10 meV per Pd atom) and grey Sn.", "Our list of phases has no other structure of this formula, so none was compared.", "r²SCAN puts grey tin, the reference for Sn, about 0.1 eV per atom too far below white tin, the metal (against the real difference in Mehl et al., arXiv:2010.07168). So a metal's formation energy can be about 0.1 eV too high for each Sn atom, as our fit to measured intermetallics also finds, with a wide scatter. That changes its energy above the hull only where elemental Sn is a competing phase."], "structure": {"cell": {"a": 9.309, "b": 3.704, "c": 5.89, "beta": 108.87}, "sites": [["Mg", "2a", 0, 0, 0], ["Pd", "4i", 0.3353, 0, 0.1688], ["Pd", "4i", 0.341, 0, 0.6712], ["Sn", "2c", 0, 0, 0.5]], "relaxed_in": "r²SCAN", "before_relaxation": {"source": "a calculated one from the Alexandria database", "space_group": "C2/m", "cell": {"a": 9.335, "b": 3.764, "c": 5.947, "beta": 109.19}, "sites": [["Mg", "2a", 0, 0, 0], ["Pd", "4i", 0.3352, 0, 0.1683], ["Pd", "4i", 0.3404, 0, 0.6718], ["Sn", "2c", 0, 0, 0.5]]}}, "values": {"formation_energy_eV_per_atom": -0.522, "energy_above_hull_meV_per_atom": 93, "cohesive_energy_eV_per_atom": 4.08, "band_gap_eV": 0.0, "states_at_fermi_level_per_eV_per_atom": 0.37, "unenhanced_sommerfeld_coefficient_mJ_per_K2_per_mol_of_atoms": 0.87, "density_g_per_cm3": 9.83, "volume_Å3_per_atom": 16.01, "magnetic_order": "none", "formation_energy_with_spin_orbit_eV_per_atom": -0.517, "band_gap_with_spin_orbit_eV": 0.0, "states_at_fermi_level_with_spin_orbit_per_eV_per_atom": 0.37, "dimensions_of_bonding": 3, "is_polar": false, "nearest_neighbours_Å": {"Mg–Pd": 2.74, "Pd–Sn": 2.76}, "neighbours": {"Mg": "10 Pd (4 at 2.74, 4 at 2.78 and 2 at 2.95 Å) and 2 Sn at 2.94 Å [cuboctahedron]", "Pd1": "2 Sn at 2.77 Å, 3 Mg (2 at 2.78 and 1 at 2.95 Å) and 7 Pd at 2.80 to 2.95 Å", "Pd2": "2 Mg at 2.74 Å, 3 Sn (2 at 2.76 and 1 at 3.00 Å) and 7 Pd at 2.83 to 2.95 Å [cuboctahedron]", "Sn": "10 Pd (4 at 2.76, 4 at 2.77 and 2 at 3.00 Å) and 2 Mg at 2.94 Å [cuboctahedron]"}, "shortest_distances_of_other_pairs_Å": {"Mg–Mg": 3.7, "Sn–Sn": 3.7}, "lowest_mixture_of_other_formulas": [{"formula": "Mg2Pd5Sn", "space_group": "Pbam", "share_of_atoms": 0.667, "formation_energy_eV_per_atom": -0.673, "structure_is_from": "Alexandria"}, {"formula": "Pd3Sn", "space_group": "Pm-3m", "share_of_atoms": 0.333, "formation_energy_eV_per_atom": -0.5, "structure_is_from": "the Materials Project"}], "energy_above_that_mixture_meV_per_atom": 93}, "notes_on_the_results": {"notes": ["No lower state came from starting with parallel spins."]}, "run_times": {"relaxation_and_ground_state": ["The learned potential PET-MAD, first guess at the structure, which DFT may not use (6 atoms): 13 s on 4 vCPUs (Intel Xeon).", "r²SCAN single point, 5 runs (6 atoms): from 7 s (392 k-points, light settings) to 16 s (100 k-points, spin-polarised) on 4 vCPUs, summing to 56 s.", "r²SCAN relaxation, 2 runs (6 atoms): 7 s (450 k-points, 7 steps) and 18 s (972 k-points, 6 steps) on 16 vCPUs.", "r²SCAN single point with band energies (6 atoms, 525 k-points, bands at 577 k-points): 10 s on 16 vCPUs (Intel Xeon).", "r²SCAN single point with density of states (6 atoms, 240 k-points, 1,920-point k-mesh for the density of states): 15 s on 16 vCPUs (Intel Xeon).", "r²SCAN+SOC single point with density of states (6 atoms, 240 k-points, 1,920-point k-mesh for the density of states): 29 s on 16 vCPUs (AMD EPYC).", "Together these used 26 vCPU-minutes."]}}